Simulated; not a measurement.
{"formula": "CaEuCu2Sb2", "space_group": "P-3m1", "property": "relaxed structure and formation energy", "method": {"name": "r²SCAN", "program": "dft", "known_error": "On compounds other than oxides and halides in our tests, it missed measured formation enthalpies by 0.06 eV per atom and volumes by 1.6% on average. Its competing phases and elements may have used any of our builds. Put on one zero, their energies agreed within 0.13 meV per atom in nine of ten, but about one magnetic run in fifty ended in another state."}, "notes": ["A learned potential took the relaxation's first steps, and DFT finished it. No distortion of lower symmetry was looked for, except any that an order of spins or orbitals brings, so the crystal may be unstable against one.", "The values with spin–orbit coupling rest on a further run, with no atom moved and the spins started along c. All the others leave it out.", "The hull is built from a list of measured and predicted phases of these elements, in the same method. Most of those were relaxed by a learned potential and then loosely by DFT, which in a few left the potential's cell as it was.", "In our tests the cohesive energies of 22 transition metals missed by 0.4 eV per atom on average, and a compound carries its elements' errors in proportion.", "The states at the Fermi level are averaged over about 0.1 eV.", "Our list of phases has no other structure of this formula, so none was compared.", "r²SCAN puts Eu's filled 4f levels too high, which narrows the gap of a compound of divalent Eu or closes it, and its volume can be 5% too small.", "r²SCAN can choose the wrong magnetic order in a metal."], "caution": "Some of these results are doubtful; see the notes after them.", "values": {"formation_energy_eV_per_atom": -0.814, "energy_above_hull_meV_per_atom": 0, "cohesive_energy_eV_per_atom": 3.67, "band_gap_eV": 0.0, "states_at_fermi_level_per_eV_per_atom": 0.14, "unenhanced_sommerfeld_coefficient_mJ_per_K2_per_mol_of_atoms": 0.33, "density_g_per_cm3": 6.49, "volume_Å3_per_atom": 24.01, "magnetic_order": "ferromagnetic", "kind_of_order_is_decided_in_this_method": false, "net_moment_μB_per_formula_unit": 7.02, "formation_energy_with_spin_orbit_eV_per_atom": -0.814, "band_gap_with_spin_orbit_eV": 0.0, "states_at_fermi_level_with_spin_orbit_per_eV_per_atom": null, "dimensions_of_bonding": 3, "is_polar": false, "nearest_neighbours_Å": {"Cu–Sb": 2.57, "Ca–Cu": 3.29, "Eu–Sb": 3.35}, "neighbours": {"Ca": "6 Cu at 3.29 Å and 6 Sb at 3.29 Å", "Eu": "6 Sb at 3.35 Å and 6 Cu at 3.35 Å", "Cu": "3 Sb at 2.57 Å, 3 Ca at 3.29 Å and 3 Eu at 3.35 Å", "Sb": "3 Cu at 2.57 Å, 3 Ca at 3.29 Å and 3 Eu at 3.35 Å"}, "lowest_mixture_of_other_formulas": [{"formula": "CaCuSb", "space_group": "P6_3/mmc", "share_of_atoms": 0.5, "formation_energy_eV_per_atom": -0.791, "structure_is_from": "the Materials Project"}, {"formula": "EuCuSb", "space_group": "P6_3/mmc", "share_of_atoms": 0.5, "formation_energy_eV_per_atom": -0.837, "structure_is_from": "the Materials Project"}], "energy_above_that_mixture_meV_per_atom": 0}, "structure": {"cell": {"a": 4.449, "c": 8.402}, "sites": [["Ca", "1a", 0, 0, 0], ["Eu", "1b", 0, 0, 0.5], ["Cu", "2d", "1/3", "2/3", 0.2446], ["Sb", "2d", "1/3", "2/3", 0.7551]], "relaxed_in": "r²SCAN", "before_relaxation": {"source": "a calculated one from the Open Quantum Materials Database", "space_group": "P-3m1", "cell": {"a": 4.477, "c": 8.249}, "sites": [["Ca", "1a", 0, 0, 0], ["Eu", "1b", 0, 0, 0.5], ["Cu", "2d", "1/3", "2/3", 0.2484], ["Sb", "2d", "1/3", "2/3", 0.7527]]}}, "notes_on_the_results": {"notes": ["The formation energy is relative to fcc Ca, distorted bcc Eu (antiferromagnetic in r²SCAN), fcc Cu and rhombohedral Sb.", "The magnetic order is undecided, since the lowest states are too close to rank with confidence.", "Its electrons could fill whole bands, but these overlap the next by at least 0.72 eV."]}, "run_times": {"relaxation_and_ground_state": ["The learned potential PET-OMat, first guess at the structure, which DFT may not use (6 atoms): 8 s on 4 vCPUs (AMD EPYC).", "r²SCAN single point, 5 runs (spin-polarised): from 11 s (6 atoms, 75 k-points) to 51 s (12 atoms, 144 k-points, light settings) on 4 vCPUs (Intel Xeon), summing to 2.4 min.", "r²SCAN single point, 4 runs (spin-polarised): from 16 s (12 atoms, 363 k-points) to 54 s (24 atoms, 72 k-points, light settings) on 16 vCPUs (Intel Xeon), summing to 1.8 min.", "r²SCAN relaxation (6 atoms, 375 k-points, spin-polarised, 5 steps): 16 s on 16 vCPUs (Intel Xeon).", "r²SCAN single point with band energies, 2 runs (6 atoms, 726 k-points, spin-polarised): 18 s (bands at 49 k-points) and 21 s (bands at 208 k-points) on 16 vCPUs (Intel Xeon).", "r²SCAN single point with density of states (6 atoms, 196 k-points, 1,568-point k-mesh for the density of states, spin-polarised): 10 s on 16 vCPUs (Intel Xeon).", "r²SCAN+SOC single point with density of states (6 atoms, 196 k-points, 1,568-point k-mesh for the density of states): 33 s on 16 vCPUs (Intel Xeon).", "Together these used 65 vCPU-minutes."]}}